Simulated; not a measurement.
{"formula": "La2PdSi3", "space_group": "P6/mmm", "property": "relaxed structure and formation energy", "method": {"name": "r²SCAN", "program": "dft", "known_error": "On alloys and other crystals with few anions or none in our tests, it missed measured formation enthalpies by 0.05 eV per atom and volumes by 1.5% on average. Its competing phases and elements may have used any of our builds. Put on one zero, their energies agreed within 0.13 meV per atom in nine of ten, but about one magnetic run in fifty ended in another state."}, "notes": ["A learned potential took the relaxation's first steps, and DFT finished it. No distortion of lower symmetry was looked for, except any that an order of spins or orbitals brings, so the crystal may be unstable against one.", "The hull is built from a list of measured and predicted phases of these elements, in the same method. Most of those were relaxed by a learned potential and then loosely by DFT, which in a few left the potential's cell as it was.", "In our tests the cohesive energies of 22 transition metals missed by 0.4 eV per atom on average, and a compound carries its elements' errors in proportion.", "The states at the Fermi level are averaged over about 0.1 eV.", "A label such as La1 counts that element's sites, in the structure's order.", "The formation energy is relative to double hcp La, fcc Pd (ferromagnetic in r²SCAN, unlike the real metal; the moments lower that metal by about 10 meV per Pd atom) and diamond Si."], "values": {"formation_energy_eV_per_atom": -0.984, "energy_above_hull_meV_per_atom": 0, "cohesive_energy_eV_per_atom": 5.31, "band_gap_eV": 0.0, "states_at_fermi_level_per_eV_per_atom": 0.52, "unenhanced_sommerfeld_coefficient_mJ_per_K2_per_mol_of_atoms": 1.23, "density_g_per_cm3": 5.88, "volume_Å3_per_atom": 22.04, "magnetic_order": "none", "dimensions_of_bonding": 3, "is_polar": false, "nearest_neighbours_Å": {"Si–Si": 2.38, "Pd–Si": 2.42, "La–Si": 3.25, "La–Pd": 3.26}, "neighbours": {"La1": "12 Si at 3.25 Å", "La2": "4 Pd at 3.26 Å and 8 Si at 3.27 Å", "Pd": "3 Si at 2.42 Å and 6 La at 3.26 Å", "Si": "2 Si at 2.38 Å, 1 Pd at 2.42 Å and 6 La (2 at 3.25 and 4 at 3.27 Å)"}, "lowest_mixture_of_other_formulas": [{"formula": "La3Pd2Si4", "space_group": "C2/m", "share_of_atoms": 0.682, "formation_energy_eV_per_atom": -0.966, "structure_is_from": "Alexandria"}, {"formula": "La6Si11", "space_group": "P2_1/c", "share_of_atoms": 0.258, "formation_energy_eV_per_atom": -0.733, "structure_is_by_analogy": true}, {"formula": "LaPdSi2", "space_group": "Cmcm", "share_of_atoms": 0.061, "formation_energy_eV_per_atom": -0.897, "structure_is_by_analogy": true}], "energy_above_that_mixture_meV_per_atom": -82}, "structure": {"cell": {"a": 8.319, "c": 4.412}, "sites": [["La", "1a", 0, 0, 0], ["La", "3f", 0.5, 0, 0], ["Pd", "2d", "1/3", "2/3", 0.5], ["Si", "6m", 0.1654, 0.3308, 0.5]], "relaxed_in": "r²SCAN", "before_relaxation": {"source": "a guess, made by putting other elements into another crystal's structure, and relaxing or resizing it with learned potentials", "space_group": "P6/mmm", "cell": {"a": 8.309, "c": 4.392}, "sites": [["La", "1a", 0, 0, 0], ["La", "3f", 0.5, 0, 0], ["Pd", "2d", "1/3", "2/3", 0.5], ["Si", "6m", 0.1648, 0.3296, 0.5]]}}, "notes_on_the_results": {"notes": ["Learned potentials relaxed some other structures of this formula and put them higher, and DFT didn't calculate them, so one may still be lower. The nearest are in space groups Imm2 and Pmm2, and are estimated to lie about 40 and 45 meV per atom higher.", "The relaxed crystal is itself among the listed phases, one built by analogy with a form of Tb₂PdSi₃.", "No lower state came from starting with parallel or opposed spins."]}, "run_times": {"relaxation_and_ground_state": ["The learned potential PET-MAD, first guess at the structure, which DFT may not use (12 atoms): 15 s on 4 vCPUs (AMD EPYC).", "r²SCAN single point, 8 runs (12 atoms): from 11 s (45 k-points, spin-polarised) to 20 s (200 k-points, spin-polarised, light settings) on 4 vCPUs (AMD EPYC), summing to 2.1 min.", "r²SCAN single point, 5 runs (spin-polarised, light settings): from 11 s (12 atoms, 200 k-points) to 57 s (24 atoms, 180 k-points) on 16 vCPUs (AMD EPYC), summing to 2.4 min.", "r²SCAN relaxation (12 atoms, 225 k-points, 4 steps): 8 s on 16 vCPUs (AMD EPYC).", "r²SCAN single point with band energies (12 atoms, 225 k-points, bands at 98 k-points): 11 s on 16 vCPUs (AMD EPYC).", "Together these used 52 vCPU-minutes."]}}